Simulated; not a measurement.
{"formula": "CaNi12", "space_group": "I4/mmm", "property": "electric field gradients and quadrupole couplings", "method": {"name": "r²SCAN", "program": "our DFT code", "known_error": "In our tests on 74 crystals, none a known magnet or with a U, 83 quadrupole couplings lay typically 10% from the measured ones, but small ones can be far off, and in four salts with nearly degenerate d orbitals Fe's Mössbauer splittings were mostly 1.6 to 3 times too large."}, "notes": ["The gradients are for atoms at rest. Vzz is the tensor's principal value of largest size. A coupling is the size of eQVzz/h, for the isotope's tabulated quadrupole moment Q (Stone, IAEA, INDC(NDS)-0833, 2021). A site's number counts its element's sites in the structure's order.", "The gradients are those of the magnetic state, whose order, uneven filling of the orbitals or slight distortion can give a site a gradient or an asymmetry that the structure's symmetry forbids. Where it makes a site's atoms differ, the largest is given. An NQR line leaves out the hyperfine field of that order, which would split it.", "The remaining notes are on the crystal's structure and ground state.", "r²SCAN can give a metal moments that are too large, or that the real one lacks, and can choose the wrong order."], "caution": "Some of these results are doubtful; see the notes after them.", "values": {"sites": {"Ca": {"Vzz_1e21_V_per_m2": 0.14, "asymmetry": 0.0, "Vzz_axis": "along c", "isotope": "43Ca", "quadrupole_coupling_size_MHz": 0.136, "highest_NQR_line_MHz": 0.029}, "Ni1": {"Vzz_1e21_V_per_m2": -1.93, "asymmetry": 0.47, "isotope": "61Ni", "quadrupole_coupling_size_MHz": 7.58, "highest_NQR_line_MHz": 3.92}, "Ni2": {"Vzz_1e21_V_per_m2": -4.12, "asymmetry": 0.33, "isotope": "61Ni", "quadrupole_coupling_size_MHz": 16.1, "highest_NQR_line_MHz": 8.21}, "Ni3": {"Vzz_1e21_V_per_m2": -1.61, "asymmetry": 0.16, "isotope": "61Ni", "quadrupole_coupling_size_MHz": 6.32, "highest_NQR_line_MHz": 3.17}}}, "structure": {"cell": {"a": 8.169, "c": 4.633}, "sites": [["Ca", "2a", 0, 0, 0], ["Ni", "8f", 0.25, 0.25, 0.25], ["Ni", "8i", 0.3564, 0, 0], ["Ni", "8j", 0.2722, 0.5, 0]], "relaxed_in": "r²SCAN", "starting_structure": "a calculated one from the Alexandria database"}, "ground_state": {"method": "r²SCAN", "program": "our DFT code", "energy_above_hull_meV_per_atom": 43, "magnetic_order": "ferromagnetic"}, "notes_on_the_results": {"notes": ["The gradient at Ni1, Ni2 and Ni3 is less sure than the known error says. In our repeats of gradients over 0.3 × 10²¹ V/m² that passed our other checks, our DFT code's and VASP's sizes differed by over a quarter at 17 of 48 sites of Ni and 12 of 44 of Ir, against 4% of all others.", "At Ni1, Ni2 and Ni3, a coarser mesh of k-points may change the gradient by up to a quarter, or by 0.04 × 10²¹ V/m² where it is small."]}, "run_times": {"this_property": ["Our DFT code, r²SCAN single point with electric field gradients, 2 runs (13 atoms, spin-polarised): 43 s (1,215 k-points) and 51 s (648 k-points) on 16 vCPUs (AMD EPYC)."]}}